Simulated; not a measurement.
{"formula": "CeCuAl3", "space_group": "I4mm", "property": "magnetic ground state among collinear orders", "method": {"name": "r²SCAN", "program": "dft", "known_error": "On compounds of Ce, Yb and the actinides in our tests, it told rightly whether a magnet has a net moment or is an antiferromagnet in 29 of 41, and gave moments to 30 of 43 that have no magnetic order."}, "notes": ["The moments are spins alone, and a site's is that within a sphere whose radius is about 0.4 of its atom's shortest bond.", "r²SCAN leaves the 4f electron of trivalent Ce at the Fermi level, which can make an insulator a metal. A partly filled 4f shell has several states in r²SCAN, and a calculation can end in one that is up to 0.1 eV per atom above the lowest.", "r²SCAN can give a metal moments that are too large, or that the real one lacks, and can choose the wrong order.", "The moment on Ce is the spin alone, without the orbital moment, which opposes the spin and is usually larger."], "caution": "Some of these results are doubtful; see the notes after them.", "structure": {"cell": {"a": 4.228, "c": 10.621}, "sites": [["Ce", "2a", 0, 0, 0], ["Cu", "2a", 0, 0, 0.3655], ["Al", "2a", 0, 0, 0.5907], ["Al", "4b", 0, 0.5, 0.2491]], "relaxed_in": "r²SCAN", "starting_structure": "a calculated one from the Materials Project"}, "values": {"magnetic_order": "antiferromagnetic", "kind_of_order_is_decided_in_this_method": false, "net_moment_μB_per_formula_unit": 0.0, "site_moments_μB": {"Ce": [0.9, -0.9]}, "list_of_orders": [{"order": "the ground state's order (spins opposed in half of the Ce–Ce pairs at 4.23 Å and half at 6.07 Å)", "energy_meV_per_magnetic_atom": -2.4}, {"order": "spins opposed in all of the Ce–Ce pairs at 4.23 Å and half at 6.07 Å", "energy_meV_per_magnetic_atom": -2.0}, {"order": "parallel spins", "energy_meV_per_magnetic_atom": 0}, {"order": "spins opposed in none of the Ce–Ce pairs at 4.23 Å and all at 6.07 Å", "energy_meV_per_magnetic_atom": 2.1}]}, "measured": ["The measured magnetic order is antiferromagnetic, with k = (0.4, 0.6, 0), by neutron diffraction, on a single crystal, at low temperature (Klicpera and Javorský, Experimental Report 5-41-772, 2015).", "The measured ordered moment of its Ce atoms is 0.28 μB, the largest in an amplitude-modulated structure, below 2.7 K, by neutron diffraction, on a single crystal (Klicpera and Javorský, Experimental Report 5-41-772, 2015). In Ce the orbital moment opposes the spin and is often the larger, so the measured moment can't be compared with a calculated spin, and any nearness of the two is chance.", "A real order can be non-collinear, or repeat over a longer distance than any of the few arrangements that are calculated.", "An ordered moment that is measured by neutrons includes the orbital part, and in an antiferromagnet is lowered by zero-point fluctuations of the spins, while a calculated one is the spin within a sphere."], "ground_state": {"method": "r²SCAN", "program": "dft", "energy_above_hull_meV_per_atom": 0}, "notes_on_the_results": {"notes": ["By their coarse meshes of k-points, the list's energies can be several meV off.", "The magnetic order is undecided, since the lowest states are too close to rank with confidence. One of them has a net moment of 0.9 μB per formula unit, and the values are for another. Spins are opposed in half of the Ce–Ce pairs at 4.23 Å and in all at 5.98 Å. The spins form alternating (101) layers, 3.9 Å apart.", "This is the lowest state found from five collinear starts. The list's distances and energies, per Ce, are from rougher runs with fewer k-points, on the structure relaxed from parallel spins. With the two compared states relaxed and with the full k-points, this state lies 2.6 meV per Ce below parallel spins. The list leaves out the state without moments, which lies at +236."]}}